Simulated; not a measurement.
{"formula": "MoCrMn4", "space_group": "F-43m", "property": "orbital make-up of the electronic states", "method": {"name": "r²SCAN, with Löwdin's projections of the states", "program": "our DFT code", "known_error": "In our tests on 61 crystals, our DFT code and VASP agreed within 0.05 eV on a centre and 1 point on a share nine times in ten, but another choice of orbitals often changes a share by 10 to 60% of itself, and typically moves a centre by 0.1 eV, or by 0.3 for an early metal's d and 0.7 for a metal's p."}, "notes": ["Our DFT code projects the states on free atoms' orbitals, made orthogonal by Löwdin's method, and our own script averages over energy, so counts and shares are approximate.", "A shell's centre is the mean energy of the middle 80% of its filled states, over all its element's atoms, and its marks are the means around their 10% and 90% points. Its count includes its share of the bonds, so a formally empty shell has one too.", "Energies are from the Fermi level, and states are counted down to −12 eV, or −17 for Mo 4d and Cr 3d. A shell may have gaps between its marks, so its centre is a mean and needn't be a level. Weight in a distant band can pull a mark far out, and the centre too.", "Densities of states are of both spins, and are converged to about 5%, except beside narrow peaks and in dips. Those at the Fermi level are averaged over about 0.1 eV, so beside a steep edge they take in its tail.", "The rest of the states lies in shells that aren't named, such as most elements' outer s, or in no orbital, as between the atoms. Most metals' empty p shells aren't projected on, so their neighbours' counts and shares take in part of that weight.", "The remaining notes are on the crystal's structure and ground state.", "r²SCAN puts the magnetic metals Cr, Fe and Co too low in energy beside many of their compounds, so one that has been made can seem unstable, most of all where that element is among its competing phases.", "r²SCAN can give a metal moments that are too large, or that the real one lacks, and can choose the wrong order."], "caution": "The crystal's structure or ground state is in some doubt; see the notes after the results.", "values": {"filled_shells": {"Mo 4d": {"electrons_per_atom": 5.5, "centre_eV": -1.97, "lower_mark_eV": -4.3, "upper_mark_eV": -0.4}, "Cr 3d": {"electrons_per_atom": 5.0, "centre_eV": -1.99, "lower_mark_eV": -3.9, "upper_mark_eV": -0.6}, "Mn 3d": {"electrons_per_atom": 5.7, "centre_eV": -2.99, "lower_mark_eV": -4.5, "upper_mark_eV": -0.9}}, "states_at_the_fermi_level_per_eV_per_atom": 0.7, "mean_states_per_eV_per_atom_in_ranges_from_the_fermi_level": {"−1.5 to 0 eV": 0.98, "−0.3 to 0 eV": 0.82, "0 to 0.3 eV": 0.88, "0 to 1.5 eV": 1.11}, "shares_at_the_fermi_level_percent": {"Mn 3d": 50, "Mo 4d": 20, "Cr 3d": 17, "the rest": 13}, "states_at_the_fermi_level_per_eV_per_atom_of_its_element": {"Mo 4d": 0.84, "Cr 3d": 0.7, "Mn 3d": 0.53}}, "structure": {"cell": {"a": 6.916}, "sites": [["Mo", "4a", 0, 0, 0], ["Cr", "4c", 0.25, 0.25, 0.25], ["Mn", "16e", 0.6246, 0.6246, 0.6246]], "relaxed_in": "r²SCAN", "starting_structure": "a calculated one from the Alexandria database"}, "ground_state": {"method": "r²SCAN", "program": "our DFT code", "energy_above_hull_meV_per_atom": 227, "magnetic_order": "antiferromagnetic"}, "notes_on_the_results": {"notes": ["Within 1.5 eV of the Fermi level the density of states, per eV and atom and averaged over about 0.1 eV, is highest (1.33) at +1.35 eV. Within 1.5 eV of the Fermi level it is lowest (0.69) at −0.05 eV.", "The remaining notes are on the crystal's structure and ground state.", "In its magnetic order, a distortion strains the crystal by up to 1.4% and shifts atoms by up to 0.09 Å, which is averaged out in the structure that is given."]}, "run_times": {"this_property": ["Our DFT code, r²SCAN single point with density of states (12 atoms, 245 k-points, 1,960-point k-mesh for the density of states, spin-polarised): 3.1 min on 16 vCPUs (Intel Xeon)."]}}